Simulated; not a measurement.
{"formula": "AgAuF6", "space_group": "R-3", "property": "refractive index and optical absorption", "method": {"name": "r²SCAN by independent particles, moved to HSE06's gap, without excitons, local fields, phonons or spin–orbit coupling", "program": "dft", "known_error": "In our tests on 54 crystals with direct gaps over 1.2 eV, it missed the refractive index measured below the gap by 3% on average, while Abbe numbers were about a quarter too high, and absorption near the edge was often only half the measured."}, "notes": ["If p, d or f levels of Au form a band edge, spin–orbit coupling mixes them, which can brighten a weak or forbidden transition, though not one that parity forbids.", "The onsets share the error of HSE06's gap. In our one test on a compound with trivalent Cu, Ag or Au, the mixed-valent AgO, HSE06's gap was a few tenths of an eV narrower than the measured one, though it often overstates other metals' gaps between d levels.", "Coordinates of k are in the reciprocal axes of the conventional cell.", "The remaining notes are on the crystal's structure and ground state.", "r²SCAN puts Cu's and Ag's filled d levels too high, so such a compound's gap is typically 1 to 2 eV too narrow, and can close."], "structure": {"cell": {"a": 5.664, "c": 14.55}, "sites": [["Ag", "3a", 0, 0, 0], ["Au", "3b", 0, 0, 0.5], ["F", "18f", 0.023, 0.4284, 0.2445]], "relaxed_in": "r²SCAN", "starting_structure": "a calculated one from the Alexandria database"}, "values": {"refractive_index_at_long_wavelengths": 2.99, "electronic_permittivity": 8.93, "refractive_index_at_589_nm": 2.42, "refractive_index_at_589_nm_by_polarisation": {"across c": 2.36, "along c": 2.54}, "birefringence_at_long_wavelengths": 0.101, "birefringence_at_589_nm": 0.176, "abbe_number": null, "onset_of_direct_absorption_at_1_per_μm_eV": 1.73, "onset_above_band_gap_eV": 0.35, "onset_of_direct_absorption_at_10_per_μm_eV": 1.73, "direct_absorption_at_589_nm_per_μm": 71, "efficiency_of_an_ideal_solar_cell_0.5_μm_thick_by_direct_absorption_percent": 21.2}, "ground_state": {"method": "r²SCAN", "program": "dft", "energy_above_hull_meV_per_atom": 0, "magnetic_order": "none"}, "notes_on_the_results": {"notes": ["Every transition is moved up by 0.67 eV, which makes the least direct gap 1.73 eV, as in HSE06. The band gap in HSE06 is 1.38 eV, and without phonons nothing is absorbed between the two.", "The transition across r²SCAN's least direct gap, at a point near k = (0, 0.37, 0.73), is weak: its Kane energy 2|p|²/m is 0.64 eV, as a mean over polarisations (0.63 across c and 0.67 along c). No transition at that point up to 3.0 eV higher has a mean Kane energy of 1 eV. But absorption is strong just above that gap, so the transition across the least direct gap doesn't describe the edge.", "Up to 9 eV, the mean ε₂, smoothed, has peaks of 37 at 1.9 eV, 0.91 at 4.8 eV and 3.4 at 7.0 eV.", "Light of 589 nm lies above the direct gap, so the index there is the real part of a complex one, which we haven't tested and which can change fast with the wavelength. The mean index doesn't rise from 656 nm to 486, where it is 3.92 and 0.93, so it has no Abbe number.", "Sunlight (AM1.5G) offers 33.7 mA/cm² above the band gap of 1.38 eV, of which a film 500 nm thick on a mirror, with no reflection at its front, absorbs 21.5 by direct transitions. With only the radiative loss of a perfect absorber with that gap, a film's efficiency would be 21.2%. With so indirect a gap a real film also absorbs with a phonon's help, as silicon does, and could be far more efficient.", "In hindsight, the test on AgO probably shows no error of HSE06's."]}, "run_times": {"this_property": ["HSE06 single point with band energies, 2 runs (8 atoms, 5×5×5 k-mesh): 18 s (bands at 1 k-point) and 22 s (bands at 6 k-points) on 16 vCPUs (AMD EPYC).", "r²SCAN single point with independent-particle optics, 2 runs (8 atoms, 320 k-points): 12 s (1 k-point for the optics, 12 empty bands) and 2.4 min (28 empty bands) on 4 vCPUs (AMD EPYC).", "Together these used 21 vCPU-minutes."]}}